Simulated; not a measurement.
{"formula": "RbBCl4", "space_group": "P-42_1c", "property": "refractive index and optical absorption", "method": {"name": "r²SCAN+rVV10 by independent particles, moved to HSE06's gap, without excitons, local fields, phonons or spin–orbit coupling", "program": "dft", "known_error": "In our tests on 54 crystals with direct gaps over 1.2 eV, it missed the refractive index measured below the gap by 3% on average, while Abbe numbers were about a quarter too high, and absorption near the edge was often only half the measured."}, "notes": ["The onsets rest on HSE06's gap, which is too narrow in such halides, and leave out excitons, which lower a real edge and so take back part of that error. In our tests on five, that gap lay from 1.5 eV under the measured edge of absorption to 0.3 above it.", "The remaining notes are on the crystal's structure and ground state.", "The gap of a halide in r²SCAN+rVV10 is typically 25 to 35% too narrow, by our tests."], "caution": "The crystal's structure or ground state is in some doubt; see the notes after the results.", "structure": {"cell": {"a": 6.325, "c": 8.176}, "sites": [["Rb", "2a", 0, 0, 0], ["B", "2b", 0, 0, 0.5], ["Cl", "8e", 0.0609, 0.2327, 0.3693]], "relaxed_in": "r²SCAN+rVV10", "starting_structure": "a calculated one, made by putting other elements into a structure from the Materials Project or the Crystallography Open Database and relaxing it with the learned potential PET-OMat"}, "values": {"refractive_index_at_long_wavelengths": 1.61, "electronic_permittivity": 2.6, "refractive_index_at_589_nm": 1.63, "birefringence_at_long_wavelengths": 0.003, "birefringence_at_589_nm": 0.003, "abbe_number": 58, "onset_of_direct_absorption_at_1_per_μm_eV": 7.65, "onset_above_band_gap_eV": 0.59, "onset_of_direct_absorption_at_10_per_μm_eV": 8.21, "direct_absorption_at_589_nm_per_μm": 0, "efficiency_of_an_ideal_solar_cell_0.5_μm_thick_by_direct_absorption_percent": 0.0}, "ground_state": {"method": "r²SCAN+rVV10", "program": "dft", "energy_above_hull_meV_per_atom": 15, "magnetic_order": "none"}, "notes_on_the_results": {"notes": ["Every transition is moved up by 1.09 eV, which makes the least direct gap 7.06 eV, as in HSE06. That is also its band gap.", "The transition across r²SCAN+rVV10's least direct gap, at Γ, is forbidden or nearly so: its Kane energy 2|p|²/m is under 0.01 eV. The first transition at that point whose mean Kane energy is 1 eV or more lies 1.03 eV higher.", "Direct absorption that is under 1 per μm, but can still matter in a thick piece, begins at the least direct gap of 7.06 eV.", "The polarisations' onsets lie close together: their spread, from where one reaches 1 per μm to where all do, is 0.06 eV.", "Up to 14 eV, the mean ε₂, smoothed by 0.1 eV, has peaks of 5.0 at 11.7 eV and 4.3 at 12.8 eV.", "The remaining notes are on the crystal's structure and ground state.", "The crystal lies 15 meV per atom above another structure of this formula, one from OQMD in space group Pnma."]}, "run_times": {"this_property": ["HSE06 single point with band energies (12 atoms, 3×3×3 k-mesh, bands at 6 k-points): 24 s on 16 vCPUs (Intel Xeon).", "r²SCAN+rVV10 single point with independent-particle optics (12 atoms, 64 k-points, 104 bands, k·p interpolation between the k-points): 85 s on 4 vCPUs (Intel Xeon).", "r²SCAN+rVV10 single point with independent-particle optics (12 atoms, 64 k-points, 1 k-point for the optics, 37 empty bands): 42 s on 4 vCPUs (Intel Xeon).", "Together these used 15 vCPU-minutes."]}}